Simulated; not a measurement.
{"fragment": "CH3CH", "formula": "C2H4", "face": "HfSi(210)", "about": "Part of a network of reactions for the thermal atomic layer deposition of HfSi on itself. The slab was cut from the crystal at rev-vdW-DF2's lattice (a = 6.878, b = 3.778, c = 5.234 Å), and is 6.0 Å thick, with its lowest 42% of atoms held and Si outermost. In rev-vdW-DF2 it had the lowest surface energy of 39 endings of 9 low-index faces that aren't polar, each in its smallest cell, at chemical potentials midway between those of the film's equilibria with its two neighbouring solids. In rev-vdW-DF2's tests of this slab with Cl, CO and an adatom, a finer k-mesh than the energies' moved an energy of adsorption by up to 0.004 eV (0.2%), a wider cell (where the site was the same) by 0.009 eV (0.5%), and more held layers by 0.07 eV (4.1%), where the percentages are of those energies' mean size.", "method": "Plane-wave PAW DFT. rev-vdW-DF2 made the structures and vibrations, from starts that learned potentials proposed, and r²SCAN+rVV10, optB88-vdW and RPBE are single points on those structures. optB88-vdW is close kin to rev-vdW-DF2, so their agreement shows little, and RPBE has no dispersion, so it binds large fragments too weakly. A star marks what is adsorbed. Each fragment is alone in its cell on a clean face, where a film that grows is crowded and rough. Energies are electronic, with no zero-point energy unless they say so. The slab is Hf24Si24, with its lowest 20 atoms held, in a cell of 1.07 nm² by 22.5 Å, with a dipole correction. Its k-mesh is 2×2 shifted for structures and 3×3 for energies, which are extrapolated from a Gaussian smearing of 0.2 eV. Each energy had a search for lower electronic states. rev-vdW-DF2's also tested for a magnet, and the other methods have spin only where it found one. Free molecules and solids were relaxed in rev-vdW-DF2 too, in cells and meshes of their own, and each method has one cutoff for them and the slab. Atoms count as bonded within 1.22 times the sum of their covalent radii plus 0.1 Å, and hollows of different stacking aren't told apart. Wavenumbers are with the slab held still, so by the reduced mass the stretch of a bond to one of its atoms is too low, by up to about half where that atom is much the lighter.", "search": "The learned potential PET-MAD relaxed 40 starts, which were made by docking it at random sites. It then tried 16 changes to the lowest. Another learned potential relaxed 96 more starts. DFT relaxed 4 of the proposed structures.", "known_errors": ["Against 9 binding energies of H, O and small molecules on Ru, Rh and Ir, derived from measurements, the mean absolute error was 0.33 eV (29% of the mean size) in rev-vdW-DF2, 0.49 (43%) in r²SCAN+rVV10, 0.33 (29%) in optB88-vdW and 0.29 (25%) in RPBE. In rev-vdW-DF2, all of them were too strong. RPBE's error is mostly that of NH₃ and two alkanes, which it binds too weakly or not at all. In rev-vdW-DF2, 7 differences between them of over 0.2 eV (0.61 on average) were 25% off, and 100% had the right sign. So rev-vdW-DF2 missed our pass mark (0.2 eV and 25%, with differences under 50% off and 85% right in sign). Trends between faces are barely tested. No measured case had a halogen, a precursor or a large ligand, or was on Mo or a compound.", "A random 75 early fragments were searched again, about three times as hard and from another seed. In rev-vdW-DF2 that found a state over 0.1 eV lower (3% of a mean formation energy) in 6 of them, by at most 0.8 eV. The larger ones among them had had about 50 to 65 starts on PET-MAD, where later ones have 112."], "formation_energy_eV": {"reaction": "2 CH4(g) → CH3CH* + 2 H2(g)", "rev-vdW-DF2": 0.99, "r²SCAN+rVV10": 1.11, "optB88-vdW": 1.02, "RPBE": 1.86, "range": "0.87 eV, 70% of their mean size (0.12 eV without RPBE)", "signs": "agree"}, "in_rev-vdW-DF2": {"bonded": "C to 2 Hf and 1 Si; H to 1 Hf (×2); C to 1 Hf", "bonds_to_the_slab_Å": {"C1–Si(s)": [1.91], "C1–Hf(s)": [2.33, 2.42], "H2–Hf(s)": [2.27], "C3–Hf(s)": [2.62], "H6–Hf(s)": [2.17]}, "own_bonds_Å": {"C1–H2": 1.12, "C1–C3": 1.52, "C3–H4": 1.1, "C3–H5": 1.1, "C3–H6": 1.14}, "bader_charge_e": -1.18, "bader_charges_e": {"C1": -1.15, "H2": -0.01, "C3": -0.02, "H4": 0.04, "H5": 0.04, "H6": -0.07}, "work_function_eV": {"clean": 4.4, "with_it": 3.99}, "d_band_centre_of_the_bonded_atoms_when_clean_eV": 1.42, "largest_move_of_a_slab_atom_Å": 0.22, "wavenumbers_cm-1": "138 207 219 328 383 515 658 963 990 1023 1202 1347 1392 1523 2521 2726 2941 3004", "poses_and_their_eV_above_it_on_the_structures_mesh": [["C to 2 Hf and 1 Si; H to 1 Hf (×2); C to 1 Hf", 0.0], ["C to 2 Hf and 1 Si; H to 1 Hf (×2); C to 1 Hf", 0.32], ["C to 2 Hf and 1 Si; H to 1 Hf; C to 1 Hf", 0.33], ["C to 1 Hf and 1 Si", 0.68]], "structure_Å": "C1 0.00 0.00 0.98; H2 0.90 -0.57 1.33; C3 -1.05 -0.01 2.08; H4 -0.89 0.78 2.84; H5 -1.11 -0.99 2.57; H6 -2.12 0.21 1.75; Hf(s) 1.02 -1.22 -0.84; Hf(s) -1.87 0.12 -0.40; Si(s) 0.39 1.64 0.08"}, "run_times": ["a search for a fragment's poses with the learned potential PET-MAD (54 atoms): 101 s on 16 vCPUs (AMD EPYC).", "relaxations with a learned potential, and not DFT (54 atoms): 8 s on one shared H100.", "rev-vdW-DF2 relaxation of a slab, 5 runs (48 to 54 atoms): 58 to 221 s each on 16 vCPUs (AMD EPYC, Intel Xeon).", "rev-vdW-DF2 single point on a slab, with a search for lower electronic states, 3 runs (48 to 54 atoms): 25 to 371 s each on 16 vCPUs (Intel Xeon).", "r²SCAN+rVV10 single point on a slab, with a search for lower electronic states, 2 runs (48 to 54 atoms): 90 to 198 s each on 16 vCPUs (AMD EPYC, Intel Xeon).", "optB88-vdW single point on a slab, with a search for lower electronic states, 2 runs (48 to 54 atoms): 50 to 168 s each on 16 vCPUs (AMD EPYC, Intel Xeon).", "RPBE single point on a slab, with a search for lower electronic states, 2 runs (48 to 54 atoms): 24 to 50 s each on 16 vCPUs (AMD EPYC, Intel Xeon).", "rev-vdW-DF2 force constants of an adsorbate by finite differences in the DFT code (54 atoms): 555 s on 16 vCPUs (AMD EPYC)."]}